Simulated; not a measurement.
{"formula": "BiHfSe", "space_group": "C2/m", "property": "electric field gradients and quadrupole couplings", "method": {"name": "r²SCAN+rVV10", "program": "dft", "known_error": "In our tests on 74 crystals, 83 quadrupole couplings of various elements lay typically 10% from the measured ones, and within 25% four times in five, though small ones can be far off."}, "notes": ["The gradients are for atoms at rest. Vzz is the tensor's principal value of largest size. A coupling is the size of eQVzz/h, for the isotope's tabulated quadrupole moment Q (Stone, IAEA, INDC(NDS)-0833, 2021, and for Bi arXiv:2503.19488). The gradients are calculated with harder PAW data than usual, which can change the gradients at elements other than Bi by about a tenth.", "Spin–orbit coupling is left out, which can move the gradients at and beside Bi and Hf. In our tests it moved some heavy elements' by next to nothing, and Bi's in Bi₂Se₃ by over half."], "caution": "Some of these results are doubtful; see the notes after them.", "values": {"sites": {"Bi": {"Vzz_1e21_V_per_m2": -55.0, "asymmetry": 0.18, "Vzz_axis": "at 47° to its shortest bond (to Hf)", "isotope": "209Bi", "quadrupole_coupling_size_MHz": 561, "highest_NQR_line_MHz": 93.3}, "Hf": {"Vzz_1e21_V_per_m2": 11.3, "asymmetry": 0.09, "isotope": "177Hf", "quadrupole_coupling_size_MHz": 925, "highest_NQR_line_MHz": 198}, "Se": {"Vzz_1e21_V_per_m2": 3.42, "asymmetry": 0.92}}}, "structure": {"cell": {"a": 14.081, "b": 3.565, "c": 6.533, "beta": 108.86}, "sites": [["Bi", "4i", 0.0129, 0, 0.2579], ["Hf", "4i", 0.353, 0, 0.9367], ["Se", "4i", 0.2838, 0, 0.2672]], "relaxed_in": "r²SCAN+rVV10", "starting_structure": "a calculated one from the Alexandria database"}, "ground_state": {"method": "r²SCAN+rVV10", "program": "dft", "energy_above_hull_meV_per_atom": 82, "magnetic_order": "none"}, "notes_on_the_results": {"notes": ["By Löwdin's projections, Bi's p orbital along the axis of Vzz holds 1.26 electrons, and the two across it 1.04 each on average. These counts move charge from anions to cations, so they compare only between sites with like neighbours, and to about 0.03 electron. In our tests such counts followed large changes of a gradient, but not always those of about 10%.", "At Hf and Se, a coarser mesh of k-points may change the gradient by up to a quarter, or by 0.04 × 10²¹ V/m² where it is small.", "Where the asymmetry is near 1, Vzz's sign and axis say little.", "The remaining notes are on the crystal's structure and ground state.", "Spin–orbit coupling takes the ground state's density of states at the Fermi level from 0.26 to 0.32 per eV per atom."]}, "run_times": {"this_property": ["r²SCAN+rVV10 single point with electric field gradients, 2 runs (6 atoms, 800 eV cutoff): 62 s (1,280 k-points) and 2.5 min (3,000 k-points) on 16 vCPUs (Intel Xeon).", "r²SCAN+rVV10 single point (6 atoms, 648 k-points): 19 s on 16 vCPUs (Intel Xeon).", "Together these used 61 vCPU-minutes."]}}